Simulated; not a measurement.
{"series": "Monolayers of α-In₂Se₃'s type, with Se–Ga–Se–Ga–X from the bottom", "what_changes": "the element X", "about": "These values are gathered from the members' own records, and the series may have further members that aren't given here. A pair of members is compared in the methods that have both. The methods disagree on it if two put it in opposite orders, each by more than any stated margin, and it's otherwise too close to tell if one is within that margin. Signs are counted likewise. A percentage is null where the mean size is within the margin. Agreement between methods doesn't show that they're right.", "quantities": [{"quantity": "the size of the polarisation, in pC/m", "methods_and_checks": ["Plane-wave PAW DFT in VASP, for free-standing layers with static nuclei, each in its method's own structure. Any values in HSE06 or the RPA are instead single points on the r²SCAN+rVV10 structures. Each layer's type of structure is assumed, and it may never have been made in that form. The cell is hexagonal, with 5 atoms. In the polar form the planes are stacked as AbBcA from the bottom, so that the lower metal is fourfold and the upper one sixfold, and reversal swaps those. The polar shift is the middle anion's height over the metals' mean. A metal counts as sixfold if its second distance to that anion is under 1.38 times its first, unless both metals' are over 1.3 times and they have slid over 0.3 of the lattice constant from the stacking AbCaB. The barrier is the top of the path over the polar form, with that form's lattice held. Polarisations, energies and gaps weren't checked against measurements. r²SCAN+rVV10's polar displacements are 21% off those measured in bulk crystals."], "members": [{"member": "Ga₂Se₂Te (Se–Ga–Se–Ga–Te from the bottom)", "note": "In r²SCAN+rVV10 and r²SCAN another form lies lower. In r²SCAN+rVV10, r²SCAN and HSE06 its path has a deeper well, and so a climb that is greater than the barrier. Its two polarities differ, and r²SCAN+rVV10's barrier back is 20 meV. In r²SCAN+rVV10, r²SCAN, PBEsol and LDA its energies are single points with 18×18 k-points, which is finer than in most cases. In PBEsol, PBEsol with spin–orbit coupling and LDA a gap is under 0.15 eV, or closed. So small a gap is rough, since the k-mesh and the smearing can move it by a few hundredths of an eV or more. Its own record lists a doubt.", "r²SCAN+rVV10": 6.95, "r²SCAN": 6.64, "PBEsol": 6.5, "LDA": 6.5, "HSE06": 7.39}, {"member": "Ga₂Se₃", "note": "Its own record lists a doubt.", "r²SCAN+rVV10": 11.38, "r²SCAN": 11.2, "PBEsol": 10.42, "LDA": 10.7, "HSE06": 11.77}], "agreement": {"margin": 0.1, "all methods": {"on_each_member's_sign": {"agree": 2, "disagree": 0}, "on_each_pair's_order": {"agree": 1, "disagree": 0}}, "r²SCAN against r²SCAN+rVV10": {"on_each_member's_sign": {"agree": 2, "disagree": 0}, "on_each_pair's_order": {"agree": 1, "disagree": 0}, "mean_difference": -0.245, "mean_absolute_difference_as_percent_of_the_mean_size": 2.7, "mean_absolute_difference_in_changes_between_members_as_percent_of_their_mean_size": 2.9}, "PBEsol against r²SCAN+rVV10": {"on_each_member's_sign": {"agree": 2, "disagree": 0}, "on_each_pair's_order": {"agree": 1, "disagree": 0}, "mean_difference": -0.705, "mean_absolute_difference_as_percent_of_the_mean_size": 7.7, "mean_absolute_difference_in_changes_between_members_as_percent_of_their_mean_size": 11.5}, "LDA against r²SCAN+rVV10": {"on_each_member's_sign": {"agree": 2, "disagree": 0}, "on_each_pair's_order": {"agree": 1, "disagree": 0}, "mean_difference": -0.565, "mean_absolute_difference_as_percent_of_the_mean_size": 6.2, "mean_absolute_difference_in_changes_between_members_as_percent_of_their_mean_size": 5.2}, "HSE06 against r²SCAN+rVV10": {"on_each_member's_sign": {"agree": 2, "disagree": 0}, "on_each_pair's_order": {"agree": 1, "disagree": 0}, "mean_difference": 0.415, "mean_absolute_difference_as_percent_of_the_mean_size": 4.5, "mean_absolute_difference_in_changes_between_members_as_percent_of_their_mean_size": 1.1}}}, {"quantity": "the barrier to uniform reversal with the lattice held, in meV per cell", "methods_and_checks": ["Plane-wave PAW DFT in VASP, for free-standing layers with static nuclei, each in its method's own structure. Any values in HSE06 or the RPA are instead single points on the r²SCAN+rVV10 structures. Each layer's type of structure is assumed, and it may never have been made in that form. The cell is hexagonal, with 5 atoms. In the polar form the planes are stacked as AbBcA from the bottom, so that the lower metal is fourfold and the upper one sixfold, and reversal swaps those. The polar shift is the middle anion's height over the metals' mean. A metal counts as sixfold if its second distance to that anion is under 1.38 times its first, unless both metals' are over 1.3 times and they have slid over 0.3 of the lattice constant from the stacking AbCaB. The barrier is the top of the path over the polar form, with that form's lattice held. Polarisations, energies and gaps weren't checked against measurements. r²SCAN+rVV10's polar displacements are 21% off those measured in bulk crystals."], "members": [{"member": "Ga₂Se₂Te (Se–Ga–Se–Ga–Te from the bottom)", "note": "In r²SCAN+rVV10 and r²SCAN another form lies lower. In r²SCAN+rVV10, r²SCAN and HSE06 its path has a deeper well, and so a climb that is greater than the barrier. Its two polarities differ, and r²SCAN+rVV10's barrier back is 20 meV. In r²SCAN+rVV10, r²SCAN, PBEsol and LDA its energies are single points with 18×18 k-points, which is finer than in most cases. In PBEsol, PBEsol with spin–orbit coupling and LDA a gap is under 0.15 eV, or closed. So small a gap is rough, since the k-mesh and the smearing can move it by a few hundredths of an eV or more. Its own record lists a doubt.", "r²SCAN+rVV10": 43.05, "r²SCAN": 33.19, "PBEsol": 82.9, "LDA": 93.49, "HSE06": 39.42}, {"member": "Ga₂Se₃", "note": "Its own record lists a doubt.", "r²SCAN+rVV10": 42.11, "r²SCAN": 30.64, "PBEsol": 81.69, "LDA": 92.82, "HSE06": 27.68}], "agreement": {"margin": 0.5, "all methods": {"on_each_member's_sign": {"agree": 2, "disagree": 0}, "on_each_pair's_order": {"agree": 1, "disagree": 0}}, "r²SCAN against r²SCAN+rVV10": {"on_each_member's_sign": {"agree": 2, "disagree": 0}, "on_each_pair's_order": {"agree": 1, "disagree": 0}, "mean_difference": -10.7, "mean_absolute_difference_as_percent_of_the_mean_size": 25.0, "mean_absolute_difference_in_changes_between_members_as_percent_of_their_mean_size": 171.3}, "PBEsol against r²SCAN+rVV10": {"on_each_member's_sign": {"agree": 2, "disagree": 0}, "on_each_pair's_order": {"agree": 1, "disagree": 0}, "mean_difference": 39.7, "mean_absolute_difference_as_percent_of_the_mean_size": 93.3, "mean_absolute_difference_in_changes_between_members_as_percent_of_their_mean_size": 28.7}, "LDA against r²SCAN+rVV10": {"on_each_member's_sign": {"agree": 2, "disagree": 0}, "on_each_pair's_order": {"agree": 1, "disagree": 0}, "mean_difference": 50.6, "mean_absolute_difference_as_percent_of_the_mean_size": 118.8, "mean_absolute_difference_in_changes_between_members_as_percent_of_their_mean_size": 28.7}, "HSE06 against r²SCAN+rVV10": {"on_each_member's_sign": {"agree": 2, "disagree": 0}, "on_each_pair's_order": {"agree": 1, "disagree": 0}, "mean_difference": -9.03, "mean_absolute_difference_as_percent_of_the_mean_size": 21.2, "mean_absolute_difference_in_changes_between_members_as_percent_of_their_mean_size": 1148.9}}}, {"quantity": "the energy with sixfold metals and the middle anion centred (AbCaB) over the polar form's, on that form's lattice, in meV per cell", "methods_and_checks": ["Plane-wave PAW DFT in VASP, for free-standing layers with static nuclei, each in its method's own structure. Any values in HSE06 or the RPA are instead single points on the r²SCAN+rVV10 structures. Each layer's type of structure is assumed, and it may never have been made in that form. The cell is hexagonal, with 5 atoms. In the polar form the planes are stacked as AbBcA from the bottom, so that the lower metal is fourfold and the upper one sixfold, and reversal swaps those. The polar shift is the middle anion's height over the metals' mean. A metal counts as sixfold if its second distance to that anion is under 1.38 times its first, unless both metals' are over 1.3 times and they have slid over 0.3 of the lattice constant from the stacking AbCaB. The barrier is the top of the path over the polar form, with that form's lattice held. Polarisations, energies and gaps weren't checked against measurements. r²SCAN+rVV10's polar displacements are 21% off those measured in bulk crystals."], "members": [{"member": "Ga₂Se₂Te (Se–Ga–Se–Ga–Te from the bottom)", "note": "In r²SCAN+rVV10 and r²SCAN another form lies lower. In r²SCAN+rVV10, r²SCAN and HSE06 its path has a deeper well, and so a climb that is greater than the barrier. Its two polarities differ, and r²SCAN+rVV10's barrier back is 20 meV. In r²SCAN+rVV10, r²SCAN, PBEsol and LDA its energies are single points with 18×18 k-points, which is finer than in most cases. In PBEsol, PBEsol with spin–orbit coupling and LDA a gap is under 0.15 eV, or closed. So small a gap is rough, since the k-mesh and the smearing can move it by a few hundredths of an eV or more. Its own record lists a doubt.", "r²SCAN+rVV10": 544.19, "r²SCAN": 614.72, "PBEsol": 370.89, "LDA": 329.64, "HSE06": 618.23}, {"member": "Ga₂Se₃", "note": "Its own record lists a doubt.", "r²SCAN+rVV10": 463.84, "r²SCAN": 518.63, "PBEsol": 355.42, "LDA": 339.89, "HSE06": 515.83}], "agreement": {"margin": 0.5, "all methods": {"on_each_member's_sign": {"agree": 2, "disagree": 0}, "on_each_pair's_order": {"agree": 0, "disagree": 1}}, "r²SCAN against r²SCAN+rVV10": {"on_each_member's_sign": {"agree": 2, "disagree": 0}, "on_each_pair's_order": {"agree": 1, "disagree": 0}, "mean_difference": 62.7, "mean_absolute_difference_as_percent_of_the_mean_size": 12.4, "mean_absolute_difference_in_changes_between_members_as_percent_of_their_mean_size": 19.6}, "PBEsol against r²SCAN+rVV10": {"on_each_member's_sign": {"agree": 2, "disagree": 0}, "on_each_pair's_order": {"agree": 1, "disagree": 0}, "mean_difference": -141.0, "mean_absolute_difference_as_percent_of_the_mean_size": 27.9, "mean_absolute_difference_in_changes_between_members_as_percent_of_their_mean_size": 80.7}, "LDA against r²SCAN+rVV10": {"on_each_member's_sign": {"agree": 2, "disagree": 0}, "on_each_pair's_order": {"agree": 0, "disagree": 1}, "mean_difference": -169.0, "mean_absolute_difference_as_percent_of_the_mean_size": 33.6, "mean_absolute_difference_in_changes_between_members_as_percent_of_their_mean_size": 112.8}, "HSE06 against r²SCAN+rVV10": {"on_each_member's_sign": {"agree": 2, "disagree": 0}, "on_each_pair's_order": {"agree": 1, "disagree": 0}, "mean_difference": 63.0, "mean_absolute_difference_as_percent_of_the_mean_size": 12.5, "mean_absolute_difference_in_changes_between_members_as_percent_of_their_mean_size": 27.4}}}, {"quantity": "the polar shift, in Å", "methods_and_checks": ["Plane-wave PAW DFT in VASP, for free-standing layers with static nuclei, each in its method's own structure. Any values in HSE06 or the RPA are instead single points on the r²SCAN+rVV10 structures. Each layer's type of structure is assumed, and it may never have been made in that form. The cell is hexagonal, with 5 atoms. In the polar form the planes are stacked as AbBcA from the bottom, so that the lower metal is fourfold and the upper one sixfold, and reversal swaps those. The polar shift is the middle anion's height over the metals' mean. A metal counts as sixfold if its second distance to that anion is under 1.38 times its first, unless both metals' are over 1.3 times and they have slid over 0.3 of the lattice constant from the stacking AbCaB. The barrier is the top of the path over the polar form, with that form's lattice held. Polarisations, energies and gaps weren't checked against measurements. r²SCAN+rVV10's polar displacements are 21% off those measured in bulk crystals."], "members": [{"member": "Ga₂Se₂Te (Se–Ga–Se–Ga–Te from the bottom)", "note": "In r²SCAN+rVV10 and r²SCAN another form lies lower. In r²SCAN+rVV10, r²SCAN and HSE06 its path has a deeper well, and so a climb that is greater than the barrier. Its two polarities differ, and r²SCAN+rVV10's barrier back is 20 meV. In r²SCAN+rVV10, r²SCAN, PBEsol and LDA its energies are single points with 18×18 k-points, which is finer than in most cases. In PBEsol, PBEsol with spin–orbit coupling and LDA a gap is under 0.15 eV, or closed. So small a gap is rough, since the k-mesh and the smearing can move it by a few hundredths of an eV or more. Its own record lists a doubt.", "r²SCAN+rVV10": 0.381, "r²SCAN": 0.381, "PBEsol": 0.407, "LDA": 0.405}, {"member": "Ga₂Se₃", "note": "Its own record lists a doubt.", "r²SCAN+rVV10": 0.361, "r²SCAN": 0.362, "PBEsol": 0.378, "LDA": 0.375}], "agreement": {"margin": 0.01, "all methods": {"on_each_member's_sign": {"agree": 2, "disagree": 0}, "on_each_pair's_order": {"agree": 1, "disagree": 0}}, "r²SCAN against r²SCAN+rVV10": {"on_each_member's_sign": {"agree": 2, "disagree": 0}, "on_each_pair's_order": {"agree": 1, "disagree": 0}, "mean_difference": 0.0005, "mean_absolute_difference_as_percent_of_the_mean_size": 0.1, "mean_absolute_difference_in_changes_between_members_as_percent_of_their_mean_size": 5.0}, "PBEsol against r²SCAN+rVV10": {"on_each_member's_sign": {"agree": 2, "disagree": 0}, "on_each_pair's_order": {"agree": 1, "disagree": 0}, "mean_difference": 0.0215, "mean_absolute_difference_as_percent_of_the_mean_size": 5.8, "mean_absolute_difference_in_changes_between_members_as_percent_of_their_mean_size": 45.0}, "LDA against r²SCAN+rVV10": {"on_each_member's_sign": {"agree": 2, "disagree": 0}, "on_each_pair's_order": {"agree": 1, "disagree": 0}, "mean_difference": 0.019, "mean_absolute_difference_as_percent_of_the_mean_size": 5.1, "mean_absolute_difference_in_changes_between_members_as_percent_of_their_mean_size": 50.0}}}, {"quantity": "the gap, in eV", "methods_and_checks": ["Plane-wave PAW DFT in VASP, for free-standing layers with static nuclei, each in its method's own structure. Any values in HSE06 or the RPA are instead single points on the r²SCAN+rVV10 structures. Each layer's type of structure is assumed, and it may never have been made in that form. The cell is hexagonal, with 5 atoms. In the polar form the planes are stacked as AbBcA from the bottom, so that the lower metal is fourfold and the upper one sixfold, and reversal swaps those. The polar shift is the middle anion's height over the metals' mean. A metal counts as sixfold if its second distance to that anion is under 1.38 times its first, unless both metals' are over 1.3 times and they have slid over 0.3 of the lattice constant from the stacking AbCaB. The barrier is the top of the path over the polar form, with that form's lattice held. Polarisations, energies and gaps weren't checked against measurements. r²SCAN+rVV10's polar displacements are 21% off those measured in bulk crystals."], "members": [{"member": "Ga₂Se₂Te (Se–Ga–Se–Ga–Te from the bottom)", "note": "In r²SCAN+rVV10 and r²SCAN another form lies lower. In r²SCAN+rVV10, r²SCAN and HSE06 its path has a deeper well, and so a climb that is greater than the barrier. Its two polarities differ, and r²SCAN+rVV10's barrier back is 20 meV. In r²SCAN+rVV10, r²SCAN, PBEsol and LDA its energies are single points with 18×18 k-points, which is finer than in most cases. In PBEsol, PBEsol with spin–orbit coupling and LDA a gap is under 0.15 eV, or closed. So small a gap is rough, since the k-mesh and the smearing can move it by a few hundredths of an eV or more. Its own record lists a doubt.", "r²SCAN+rVV10": 0.286, "r²SCAN": 0.307, "PBEsol": -0.008, "PBEsol with spin–orbit coupling": 0.014, "LDA": -0.008, "HSE06": 0.602}, {"member": "Ga₂Se₃", "note": "Its own record lists a doubt.", "r²SCAN+rVV10": 1.467, "r²SCAN": 1.439, "PBEsol": 1.011, "PBEsol with spin–orbit coupling": 1.007, "LDA": 0.997, "HSE06": 1.862}], "agreement": {"margin": 0.02, "all methods": {"on_each_member's_sign": {"agree": 1, "disagree": 0, "too_close_to_tell": 1}, "on_each_pair's_order": {"agree": 1, "disagree": 0}}, "r²SCAN against r²SCAN+rVV10": {"on_each_member's_sign": {"agree": 2, "disagree": 0}, "on_each_pair's_order": {"agree": 1, "disagree": 0}, "mean_difference": -0.0035, "mean_absolute_difference_as_percent_of_the_mean_size": 2.8, "mean_absolute_difference_in_changes_between_members_as_percent_of_their_mean_size": 4.1}, "PBEsol against r²SCAN+rVV10": {"on_each_member's_sign": {"agree": 1, "disagree": 0, "too_close_to_tell": 1}, "on_each_pair's_order": {"agree": 1, "disagree": 0}, "mean_difference": -0.375, "mean_absolute_difference_as_percent_of_the_mean_size": 42.8, "mean_absolute_difference_in_changes_between_members_as_percent_of_their_mean_size": 13.7}, "PBEsol with spin–orbit coupling against r²SCAN+rVV10": {"on_each_member's_sign": {"agree": 1, "disagree": 0, "too_close_to_tell": 1}, "on_each_pair's_order": {"agree": 1, "disagree": 0}, "mean_difference": -0.366, "mean_absolute_difference_as_percent_of_the_mean_size": 41.8, "mean_absolute_difference_in_changes_between_members_as_percent_of_their_mean_size": 15.9}, "LDA against r²SCAN+rVV10": {"on_each_member's_sign": {"agree": 1, "disagree": 0, "too_close_to_tell": 1}, "on_each_pair's_order": {"agree": 1, "disagree": 0}, "mean_difference": -0.382, "mean_absolute_difference_as_percent_of_the_mean_size": 43.6, "mean_absolute_difference_in_changes_between_members_as_percent_of_their_mean_size": 14.9}, "HSE06 against r²SCAN+rVV10": {"on_each_member's_sign": {"agree": 2, "disagree": 0}, "on_each_pair's_order": {"agree": 1, "disagree": 0}, "mean_difference": 0.356, "mean_absolute_difference_as_percent_of_the_mean_size": 40.6, "mean_absolute_difference_in_changes_between_members_as_percent_of_their_mean_size": 6.7}}}]}